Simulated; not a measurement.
{"film": "amorphous In–Ga–Zn oxide (In:Ga:Zn = 2:1:1)", "defect": "none", "method": "Plane-wave PAW DFT in VASP 6.6.1, with the potentials In_d, Ga_d_GW, Zn, O and H, at 450 eV, in a periodic amorphous cell of about 72 metal atoms, made self-consistent at the one k-point (¼, ¼, ¼). Each run begins with a rough one in PBEsol, which in a charged cell gives a BRMIX warning, as it starts from neutral atoms. Every run is a single point at a structure that r²SCAN relaxed in our DFT code, in a cell that a learned potential had quenched. The O K edge is the absorption of X-rays by one O's 1s electron, in the dipole approximation, as the mean of three polarisations. The cell is made self-consistent, without spin, with a whole 1s electron or half of one taken from that O and from the cell, in the meta-GGA r²SCAN or LAK. With that density held, the empty levels are found at four special k-points. A line's energy is its level, plus the cost in total energy of the whole hole in the same functional, plus one constant for each method, which puts crystalline ZnO's highest peak at 537.6 eV, the median of seven published spectra, which span 1.1 eV. Lines are Gaussians, 1 eV wide at half height, and there are no vibrations or excitations of a second electron. Everything is for 528 to 548 eV. The edge is where the cross-section first reaches 0.25 Mb, the mean energy is weighted by it, and a peak is a maximum that stands out by 3% of the highest. An initial-state shift is the depth of r²SCAN's 1s level with no hole, less the mean in the perfect cell. The O were drawn at random. In, Ga and Zn count as bonded to O within 2.65, 2.35 and 2.5 Å, and to H within 2.45, 2.2 and 2.25, and H to O within 1.3.", "film's_making": "The film is modelled by 8 cubic, periodic and stoichiometric cells of 171 atoms, with no surface and no hydrogen of their own. A learned potential cooled each from a melt, at 10 K/ps from 1,900 to 700 K, at no pressure. r²SCAN relaxed the cells to zero pressure, though a cube keeps a shear stress of about 1 GPa, and aged them: it put a vacancy (neutral, and +2) or a proton at each O, or a hydride beside each metal atom, relaxed, undid that and relaxed again, and kept any form that was over 0.04 eV lower with no O–O or metal–metal bond. A wider search can still find lower ones. A sputtered or ALD film isn't made so, and its structure may differ.", "known_errors": "At three sites in r²SCAN with a whole hole, a 3×3×3 mesh in place of the four k-points changed the cross-section by 1% on average, and moved the edge and peaks by at most 0.1 eV, though a faint peak can come or go. No larger cell was tried, and no second code has repeated a spectrum.", "lab_check": "Six measured peaks of crystalline β-Ga₂O₃, In₂O₃ and Mg(OH)₂ were compared with our nearest ones. On the scale that we had fixed beforehand, from the highest peaks of ZnO and MgO, r²SCAN's with a whole hole were 1.0 eV off on average, or 30% of the peaks' spacing, which misses our bar of 15%. That matched different peaks of MgO, so after seeing the spectra we set the scale here on ZnO alone. On it the miss is 0.5 eV (15%) with a whole hole in either functional, which is no fresh test. Half a hole does as well on the oxides, but gives no separate first peak in the hydroxide. The heights weren't checked, and we found no measured spectrum of a film like these or of a defect.", "series": "O K edges: perfect cells of amorphous In–Ga–Zn oxide (In:Ga:Zn = 2:1:1)", "cell": {"name": "cell 6", "atoms": "In36 Ga18 Zn18 O99", "side_Å": 13.0, "film's_density_g/cm³": 6.1}, "atoms": [{"O": "atom 89", "neighbours_(and_how_many_O_each_metal_has)": "Ga at 1.89 Å (4 O), Zn at 2.02 Å (4 O), In at 2.27 Å (6 O), In at 2.35 Å (6 O)", "initial-state_shift_in_r²SCAN_eV": 0.05, "cross-section_in_Mb_at_every_0.5_eV_from_528_eV": {"r²SCAN, whole hole": "0.00 0.00 0.00 0.00 0.00 0.01 0.03 0.11 0.27 0.47 0.70 0.84 0.91 0.96 0.80 0.63 0.66 0.76 0.85 0.87 0.88 0.90 0.90 0.85 0.75 0.62 0.47 0.39 0.39 0.38 0.34 0.31 0.31 0.31 0.30 0.29 0.28 0.30 0.31 0.29 0.31"}, "peaks_in_eV_(and_Mb)": {"r²SCAN, whole hole": "534.4 (0.96), 538.6 (0.90)", "r²SCAN, half a hole": "534.2 (0.93), 539.0 (1.17)", "LAK, whole hole": "534.4 (0.94), 538.9 (0.88)"}, "edge_eV": {"r²SCAN, whole hole": 531.95, "r²SCAN, half a hole": 531.78, "LAK, whole hole": 531.9}, "mean_energy_eV": {"r²SCAN, whole hole": 538.44, "r²SCAN, half a hole": 538.73, "LAK, whole hole": 538.44}}, {"O": "atom 79", "neighbours_(and_how_many_O_each_metal_has)": "In at 2.05 Å (5 O), In at 2.12 Å (5 O), In at 2.13 Å (6 O)", "initial-state_shift_in_r²SCAN_eV": -0.16, "cross-section_in_Mb_at_every_0.5_eV_from_528_eV": {"r²SCAN, whole hole": "0.00 0.00 0.00 0.00 0.01 0.04 0.12 0.33 0.69 0.99 0.98 0.75 0.54 0.45 0.50 0.52 0.55 0.69 0.85 0.87 0.79 0.72 0.67 0.60 0.60 0.62 0.54 0.44 0.34 0.28 0.28 0.29 0.30 0.31 0.30 0.28 0.28 0.30 0.30 0.33 0.40"}, "peaks_in_eV_(and_Mb)": {"r²SCAN, whole hole": "532.7 (1.03), 537.3 (0.88), 540.3 (0.62), 544.6 (0.31)", "r²SCAN, half a hole": "533.0 (1.09), 537.4 (0.98), 540.2 (0.85)", "LAK, whole hole": "532.6 (0.98), 537.1 (0.82), 540.3 (0.59), 544.6 (0.31)"}, "edge_eV": {"r²SCAN, whole hole": 531.35, "r²SCAN, half a hole": 531.2, "LAK, whole hole": 531.27}, "mean_energy_eV": {"r²SCAN, whole hole": 538.17, "r²SCAN, half a hole": 538.28, "LAK, whole hole": 538.16}}, {"O": "atom 85", "neighbours_(and_how_many_O_each_metal_has)": "In at 2.03 Å (5 O), In at 2.10 Å (6 O), In at 2.12 Å (6 O)", "initial-state_shift_in_r²SCAN_eV": -0.52, "cross-section_in_Mb_at_every_0.5_eV_from_528_eV": {"r²SCAN, whole hole": "0.00 0.00 0.00 0.00 0.01 0.04 0.12 0.27 0.48 0.72 0.93 1.06 1.01 0.79 0.57 0.47 0.46 0.47 0.49 0.60 0.74 0.82 0.80 0.67 0.58 0.50 0.42 0.36 0.33 0.31 0.33 0.37 0.39 0.39 0.42 0.42 0.38 0.34 0.35 0.38 0.40"}, "peaks_in_eV_(and_Mb)": {"r²SCAN, whole hole": "533.6 (1.07), 538.6 (0.83), 545.2 (0.42)", "r²SCAN, half a hole": "533.9 (1.24), 538.6 (0.96), 544.9 (0.49)", "LAK, whole hole": "533.6 (1.08), 538.7 (0.78), 545.1 (0.42)"}, "edge_eV": {"r²SCAN, whole hole": 531.44, "r²SCAN, half a hole": 531.36, "LAK, whole hole": 531.39}, "mean_energy_eV": {"r²SCAN, whole hole": 538.45, "r²SCAN, half a hole": 538.57, "LAK, whole hole": 538.42}}, {"O": "atom 129", "neighbours_(and_how_many_O_each_metal_has)": "Ga at 1.83 Å (4 O), Zn at 2.05 Å (4 O), In at 2.10 Å (6 O), Ga at 2.25 Å (5 O)", "initial-state_shift_in_r²SCAN_eV": -0.13, "cross-section_in_Mb_at_every_0.5_eV_from_528_eV": {"r²SCAN, whole hole": "0.00 0.00 0.00 0.00 0.00 0.01 0.03 0.08 0.17 0.31 0.50 0.71 0.88 1.01 1.06 0.91 0.65 0.54 0.67 0.86 0.95 0.99 0.97 0.87 0.72 0.62 0.57 0.47 0.40 0.35 0.32 0.31 0.32 0.33 0.29 0.26 0.26 0.27 0.27 0.27 0.29"}, "peaks_in_eV_(and_Mb)": {"r²SCAN, whole hole": "534.9 (1.06), 538.6 (0.99)", "r²SCAN, half a hole": "535.0 (1.08), 539.0 (1.25)", "LAK, whole hole": "534.9 (1.03), 538.6 (0.93)"}, "edge_eV": {"r²SCAN, whole hole": 532.32, "r²SCAN, half a hole": 532.31, "LAK, whole hole": 532.23}, "mean_energy_eV": {"r²SCAN, whole hole": 538.53, "r²SCAN, half a hole": 538.91, "LAK, whole hole": 538.5}}, {"O": "atom 154", "neighbours_(and_how_many_O_each_metal_has)": "Ga at 1.86 Å (4 O), Zn at 1.92 Å (4 O), In at 2.14 Å (6 O)", "initial-state_shift_in_r²SCAN_eV": -0.13, "cross-section_in_Mb_at_every_0.5_eV_from_528_eV": {"r²SCAN, whole hole": "0.00 0.00 0.00 0.00 0.00 0.01 0.04 0.11 0.27 0.55 0.79 0.88 0.80 0.70 0.72 0.88 0.91 0.75 0.77 0.93 0.89 0.75 0.66 0.60 0.51 0.45 0.46 0.46 0.40 0.38 0.39 0.35 0.34 0.33 0.33 0.35 0.33 0.31 0.30 0.32 0.35"}, "peaks_in_eV_(and_Mb)": {"r²SCAN, whole hole": "533.5 (0.88), 535.8 (0.93), 537.6 (0.94)", "r²SCAN, half a hole": "533.4 (0.75), 535.6 (0.96), 537.5 (1.09)", "LAK, whole hole": "533.4 (0.85), 535.8 (0.90), 537.6 (0.91)"}, "edge_eV": {"r²SCAN, whole hole": 531.94, "r²SCAN, half a hole": 531.79, "LAK, whole hole": 531.87}, "mean_energy_eV": {"r²SCAN, whole hole": 538.46, "r²SCAN, half a hole": 538.78, "LAK, whole hole": 538.43}}, {"O": "atom 107", "neighbours_(and_how_many_O_each_metal_has)": "Ga at 1.83 Å (4 O), Ga at 1.91 Å (5 O), In at 2.07 Å (6 O)", "initial-state_shift_in_r²SCAN_eV": 0.29, "cross-section_in_Mb_at_every_0.5_eV_from_528_eV": {"r²SCAN, whole hole": "0.00 0.00 0.00 0.00 0.00 0.00 0.02 0.06 0.14 0.27 0.43 0.62 1.00 1.47 1.31 0.79 0.62 0.66 0.62 0.58 0.58 0.59 0.60 0.65 0.70 0.66 0.58 0.54 0.53 0.52 0.51 0.48 0.43 0.39 0.38 0.34 0.31 0.31 0.30 0.30 0.32"}, "peaks_in_eV_(and_Mb)": {"r²SCAN, whole hole": "534.6 (1.51), 536.5 (0.66), 540.1 (0.70)", "r²SCAN, half a hole": "534.9 (1.39), 539.8 (0.84)", "LAK, whole hole": "534.6 (1.46), 540.1 (0.66)"}, "edge_eV": {"r²SCAN, whole hole": 532.43, "r²SCAN, half a hole": 532.39, "LAK, whole hole": 532.42}, "mean_energy_eV": {"r²SCAN, whole hole": 538.81, "r²SCAN, half a hole": 539.13, "LAK, whole hole": 538.8}}, {"O": "atom 163", "neighbours_(and_how_many_O_each_metal_has)": "Ga at 1.86 Å (4 O), Ga at 1.98 Å (5 O), In at 2.19 Å (6 O)", "initial-state_shift_in_r²SCAN_eV": 0.06, "cross-section_in_Mb_at_every_0.5_eV_from_528_eV": {"r²SCAN, whole hole": "0.00 0.00 0.00 0.00 0.00 0.01 0.02 0.07 0.17 0.37 0.77 1.21 1.30 1.06 0.85 0.82 0.84 0.77 0.61 0.55 0.53 0.54 0.59 0.62 0.62 0.59 0.50 0.40 0.36 0.36 0.36 0.33 0.32 0.32 0.32 0.35 0.41 0.45 0.43 0.39 0.37"}, "peaks_in_eV_(and_Mb)": {"r²SCAN, whole hole": "533.8 (1.32), 539.9 (0.63), 546.6 (0.45)", "r²SCAN, half a hole": "534.1 (1.13), 535.9 (1.16), 540.0 (0.77), 546.3 (0.49)", "LAK, whole hole": "533.8 (1.32), 540.0 (0.61), 546.6 (0.45)"}, "edge_eV": {"r²SCAN, whole hole": 532.25, "r²SCAN, half a hole": 532.22, "LAK, whole hole": 532.22}, "mean_energy_eV": {"r²SCAN, whole hole": 538.51, "r²SCAN, half a hole": 538.77, "LAK, whole hole": 538.5}}, {"O": "atom 135", "neighbours_(and_how_many_O_each_metal_has)": "Zn at 1.99 Å (4 O), Zn at 2.02 Å (5 O), Zn at 2.06 Å (4 O), In at 2.22 Å (6 O)", "initial-state_shift_in_r²SCAN_eV": 0.17, "cross-section_in_Mb_at_every_0.5_eV_from_528_eV": {"r²SCAN, whole hole": "0.00 0.00 0.00 0.00 0.00 0.01 0.03 0.09 0.22 0.46 0.88 1.30 1.49 1.44 1.08 0.73 0.57 0.57 0.63 0.70 0.63 0.45 0.37 0.34 0.32 0.33 0.33 0.35 0.39 0.43 0.46 0.45 0.44 0.42 0.40 0.41 0.43 0.48 0.48 0.47 0.47"}, "peaks_in_eV_(and_Mb)": {"r²SCAN, whole hole": "534.2 (1.50), 537.5 (0.70), 543.2 (0.46)", "r²SCAN, half a hole": "534.6 (1.65), 537.4 (0.98), 542.9 (0.51)", "LAK, whole hole": "534.0 (1.47), 537.5 (0.67), 543.3 (0.45)"}, "edge_eV": {"r²SCAN, whole hole": 532.09, "r²SCAN, half a hole": 532.03, "LAK, whole hole": 532.0}, "mean_energy_eV": {"r²SCAN, whole hole": 538.5, "r²SCAN, half a hole": 538.61, "LAK, whole hole": 538.44}}], "mean_spectrum_of_those_atoms": {"cross-section_in_Mb_at_every_0.5_eV_from_528_eV": {"r²SCAN, whole hole": "0.00 0.00 0.00 0.00 0.00 0.02 0.05 0.14 0.30 0.52 0.75 0.92 0.99 0.98 0.86 0.72 0.66 0.65 0.69 0.75 0.75 0.72 0.69 0.65 0.60 0.55 0.48 0.43 0.39 0.38 0.37 0.36 0.36 0.35 0.34 0.34 0.34 0.35 0.34 0.35 0.36", "r²SCAN, half a hole": "0.00 0.00 0.00 0.00 0.01 0.04 0.09 0.18 0.32 0.49 0.67 0.83 0.94 1.00 0.96 0.85 0.78 0.77 0.83 0.88 0.89 0.90 0.88 0.84 0.78 0.72 0.64 0.56 0.51 0.48 0.46 0.44 0.43 0.42 0.40 0.39 0.39 0.39 0.38 0.40 0.41", "LAK, whole hole": "0.00 0.00 0.00 0.00 0.00 0.02 0.06 0.16 0.32 0.53 0.75 0.91 0.97 0.96 0.83 0.69 0.64 0.64 0.66 0.71 0.71 0.68 0.66 0.62 0.58 0.52 0.47 0.42 0.39 0.37 0.37 0.36 0.35 0.35 0.34 0.33 0.33 0.34 0.34 0.34 0.36"}, "peaks_in_eV_(and_Mb)": {"r²SCAN, whole hole": "534.2 (1.00), 537.7 (0.76)", "r²SCAN, half a hole": "534.6 (1.00), 538.5 (0.90)", "LAK, whole hole": "534.2 (0.98), 537.7 (0.72)"}, "edge_eV": {"r²SCAN, whole hole": 531.87, "r²SCAN, half a hole": 531.77, "LAK, whole hole": 531.81}, "mean_energy_eV": {"r²SCAN, whole hole": 538.49, "r²SCAN, half a hole": 538.72, "LAK, whole hole": 538.46}}, "run_times": ["r²SCAN ground state, with core levels and field gradients, in VASP (171 atoms): 719 s on 16 vCPUs (AMD EPYC).", "r²SCAN single point with a core hole, and its absorption at that density, in VASP, 8 runs (171 atoms): 2,070 to 4,071 s each on 16 vCPUs (AMD EPYC).", "r²SCAN single point with half a core hole, and its absorption at that density, in VASP, 8 runs (171 atoms): 1,613 to 3,297 s each on 16 vCPUs (AMD EPYC, Intel Xeon).", "LAK single point with a core hole, and its absorption at that density, in VASP, 8 runs (171 atoms): 2,061 to 2,709 s each on 16 vCPUs (AMD EPYC, Intel Xeon).", "LAK ground state, with core levels and field gradients, in VASP (171 atoms): 664 s on 16 vCPUs (AMD EPYC)."]}